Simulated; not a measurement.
{"formula": "Co2Pd9Au", "space_group": "P4/mmm", "property": "plasma frequency and Fermi velocity", "method": {"name": "r²SCAN", "program": "The DFT code and BoltzTraP2 26.3.1", "known_error": "In our tests on 28 metals, its plasma frequencies missed the measured ones by 13% in the median and were mostly too high, most of all in the magnets Fe and FeSn, at 1.7 and 2.6 times the measured."}, "notes": ["BoltzTraP2 interpolated the bands from 13536 irreducible k-points. The sums over the Fermi surface are at 300 K, without spin–orbit coupling. The plasma frequency is Drude's, unscreened. All electrons are taken to have one mean free path λ, which isn't calculated. Correlations that make electrons heavier are left out.", "These are the figures of the magnetic order that is given, and can change much with that order.", "The remaining notes are on the crystal's structure and ground state.", "r²SCAN puts the magnetic metals Cr, Fe and Co too low in energy beside many of their compounds, so one that has been made can seem unstable, most of all where that element is among its competing phases.", "r²SCAN can give a metal moments that are too large, or that the real one lacks, and can choose the wrong order."], "values": {"plasma_frequency_eV": 5.56, "rms_fermi_velocity_1e5_m_per_s": 4.38, "resistivity_times_mean_free_path_1e-16_ohm_m2": 9.01, "lowest_plasma_frequency_eV": 4.94, "highest_plasma_frequency_eV": 5.84, "resistivity_times_mean_free_path_along_best_axis_1e-16_ohm_m2": 7.83, "resistivity_times_mean_free_path_along_worst_axis_1e-16_ohm_m2": 12.9, "spin_polarisation_of_current_percent": 28}, "structure": {"cell": {"a": 3.869, "c": 11.784}, "sites": [["Co", "2g", 0, 0, 0.3333], ["Pd", "1c", 0.5, 0.5, 0], ["Pd", "2e", 0, 0.5, 0.5], ["Pd", "2h", 0.5, 0.5, 0.3389], ["Pd", "4i", 0, 0.5, 0.1766], ["Au", "1a", 0, 0, 0]], "relaxed_in": "r²SCAN", "starting_structure": "a calculated one from the Alexandria database"}, "ground_state": {"method": "r²SCAN", "program": "dft", "energy_above_hull_meV_per_atom": 19, "magnetic_order": "ferromagnetic"}, "notes_on_the_results": {"notes": ["The plasma frequency is 5.84 eV in the ab plane and 4.94 along c, with a root mean square of 5.56.", "The resistivity times λ is 7.83 × 10⁻¹⁶ Ω m² in the ab plane and 12.9 along c, with a harmonic mean of 9.01.", "The mean plasma frequency is 4.45 eV for the majority spin and 3.33 eV for the minority spin, which add in squares. In these sums the two spins have 0.20 and 0.70 states per eV and atom, with root-mean-square velocities of 7.37 and 2.99 × 10⁵ m/s. With one relaxation time, the current's spin polarisation is 28%, in favour of the majority spin."]}, "run_times": {"this_property": ["r²SCAN single point with band energies, 76 runs (12 atoms, 486 k-points, spin-polarised): from 19 s (bands at 56 k-points) to 2.0 min (bands at 313 k-points) on 16 vCPUs, summing to 63 min.", "BoltzTraP2, band interpolation and Boltzmann transport, 5 runs (12 atoms): from 14 s (24 bands, 56 irreducible k-points) to 54 s (25 bands, 1,836 irreducible k-points) on 4 vCPUs (AMD EPYC), summing to 2.4 min.", "BoltzTraP2, band interpolation and Boltzmann transport, 2 runs (12 atoms, 25 bands): 2.5 min (5,000 irreducible k-points) and 18 min (13,536 irreducible k-points) on 32 vCPUs (Intel Xeon).", "Together these used 28 vCPU-hours."]}}